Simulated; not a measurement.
{"formula": "Tb5O4(SeO3)2Cl3", "space_group": "C2/m", "property": "a calculation that gave no result", "of": {"calculation": "a search for hops corrected by DFT", "settings": {"ion": "Tb", "by": "vacancy", "directions": 1}}, "method": {"name": "a search for hops corrected by DFT, for the crystal as relaxed in r²SCAN", "program": "UPET 0.3.1, and our DFT code"}, "notes": ["The remaining notes are on the crystal's structure and ground state.", "Tb is calculated as trivalent, with its 4f electrons held in the core, so their moment and levels are left out. Its PAW file is pslibrary's, regenerated with an added f projector that was set by agreement with VASP.", "Tb's filled 4f level can really lie above the anions' bands, and narrow the gap greatly.", "The gap in r²SCAN is usually too narrow, unless a real 4f level lies inside it."], "structure": {"cell": {"a": 12.186, "b": 5.455, "c": 9.811, "beta": 90.62}, "sites": [["Tb", "2a", 0, 0, 0], ["Tb", "4i", 0.2876, 0, 0.8961], ["Tb", "4i", 0.4012, 0, 0.235], ["Se", "4i", 0.0923, 0, 0.3159], ["Cl", "2d", 0, 0.5, 0.5], ["Cl", "4i", 0.1641, 0, 0.6497], ["O", "4i", 0.2257, 0, 0.2843], ["O", "8j", 0.0563, 0.2375, 0.2048], ["O", "8j", 0.1441, 0.2543, 0.9408]], "relaxed_in": "r²SCAN", "starting_structure": "a calculated one from the Materials Project"}, "ground_state": {"method": "r²SCAN", "program": "our DFT code", "energy_above_hull_meV_per_atom": 1, "magnetic_order_without_4f_moments": "none"}, "notes_on_the_results": {"notes": ["No barrier is given for Tb by vacancies, since DFT didn't settle the saddle in 10 steps from the learned potential's structure. The search ran in the learned potential PET-OMat, in a supercell of 60 atoms that repeats every 9.8 Å, with the crystal's lattice held. The vacancy is made by removing Tb³⁺, against a uniform background charge. A real vacancy may take a lower charge than that. As the potential relaxes it in this supercell, without DFT, the vacancy can rest in several forms. The lowest turned up only along one of the paths, and is at Tb3 (1 atom of O has moved 1.2 Å). Another, which is 0.75 eV higher, is at Tb3. Another, which is 0.76 eV higher, is at Tb2. Another, which is 0.86 eV higher, is at Tb1. In r²SCAN, the form that turned up along a path is the lowest, and Tb3 is 0.01 eV higher, Tb1 is 0.06 eV higher and Tb2 is 0.42 eV higher. As DFT relaxed the form that turned up along a path, an atom moved 1.1 Å, so its energy may be another form's. Energies are counted from the vacancy's lowest form, and the potential's values, in the same supercell, are in brackets. Those values and all of the potential's other figures below come from structures that the potential relaxed and DFT didn't. The vacancy's hops calculated in r²SCAN are one from Tb3 to Tb2, of 3.78 Å, with its saddle at 2.41 eV (2.33); one from Tb2 to Tb2, of 3.53 Å, at 3.24 eV (2.46). DFT's steps broke off before they had settled the saddle at 3.24 eV, so that energy is only the last step's, and is no result. The potential's own energies, on structures that it relaxed and DFT didn't, give 2.33 eV in this supercell. Taken as they stand, DFT's give a path along b at 2.41 eV. That figure comes from a run that broke down, so it is no result. The potential's own figures are also in doubt, since the vacancy's forms shift against each other by 1.66 eV between supercells of 60 and 300 atoms. Within one search, any second potential only recalculates the energies, with no atom moved, and its figures aren't given here."]}, "run_times": {"this_calculation": ["The learned potential PET-OMat, relaxations and nudged elastic bands for a vacancy's hops, then single points of the smaller cell in MACE-MPA-0 (59 atoms, at least 9 paths, minima and saddles relaxed again with 299 atoms): 57 min on 16 vCPUs (AMD EPYC).", "The learned potential PET-OMat, finite-difference Hessian to precondition DFT's steps, 6 runs (59 atoms): 30 to 34 s each on 4 vCPUs (Intel Xeon), summing to 3.2 min.", "Our DFT code, r²SCAN single point, 51 runs (59 atoms, 1 k-point, charged cell): 11 to 28 s each on 4 vCPUs (AMD EPYC), summing to 17 min.", "Together these used 17 vCPU-hours."]}}